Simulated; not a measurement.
{"film": "amorphous In–Zn oxide (In:Zn = 5:1)", "defect": "one added H", "method": "Plane-wave PAW DFT in VASP 6.6.1, with the potentials In_d, Ga_d_GW, Zn, O and H, at 450 eV, in a periodic amorphous cell of about 72 metal atoms, made self-consistent at the one k-point (¼, ¼, ¼). Each run begins with a rough one in PBEsol, which in a charged cell gives a BRMIX warning, as it starts from neutral atoms. Every run is a single point at a structure that r²SCAN relaxed in our DFT code, in a cell that a learned potential had quenched. A defect's structure is a minimum from a search about one site. It needn't be the lowest there, nor its charge the stable one. The cell has one defect for about 100 O, and a uniform background cancels any charge. Its O are matched to the perfect film's by the least movement, which also names any vacant site, and a distance from the defect is from the nearest of that site and its H. r²SCAN and LAK are meta-GGAs, and HSE06 is a screened hybrid. A shift is a core electron's binding energy, as XPS sees it, less its element's mean in the perfect cell. An initial-state shift has no hole, and is that of the depth of r²SCAN's 1s level, for the metals too. A shift with the hole comes from the cost in total energy of taking an electron from one atom's O 1s, In 3d, Ga 2p or Zn 2p shell and out of the cell, while the valence electrons relax, without spin, and the atoms and the other core electrons are held. That cost less the 1s level's depth is set against its mean over eight O, or two atoms of that metal, drawn at random from the perfect cell, and the difference is added to the initial-state shift. A defect's cell is aligned with the perfect one on the levels of the half of the atoms that lie furthest from the defect. The atoms described are any hydroxyl's O, the nearest metal to any H on metal and, where electrons are trapped, the nearby metal or pair of metals whose spheres gain most s electrons in r²SCAN. Beside an H, those must also match the metals that hold the electrons in our DFT code. If that leaves no O or no metal, the most changed one is added, which is that within 4 Å whose 1s level the defect moves most, up or down. In, Ga and Zn count as bonded to O within 2.65, 2.35 and 2.5 Å, and to H within 2.45, 2.2 and 2.25, and H to O within 1.3.", "film's_making": "The film is modelled by 7 cubic, periodic and stoichiometric cells of 174 atoms, with no surface and no hydrogen of their own. A learned potential cooled each from a melt, at 30 K/ps from 1,900 to 700 K, at no pressure. Most compositions were cooled more slowly, but those like this one then tend to crystallise. 1 more of this film's cells was dropped for beginning to crystallise. r²SCAN relaxed the cells to zero pressure, though a cube keeps a shear stress of about 1 GPa, and aged them: it put a vacancy (neutral, and +2) or a proton at each O, or a hydride beside each metal atom, relaxed, undid that and relaxed again, and kept any form that was over 0.04 eV lower with no O–O or metal–metal bond. A wider search can still find lower ones. A sputtered or ALD film isn't made so, and its structure may differ.", "known_errors": "An initial-state shift can have the wrong sign beside a defect: in our first 450 or so defects, r²SCAN's hole added 0.4 to 1.0 eV at a hydroxyl, and took 0.3 to 1.0 eV from a metal with trapped electrons, 0.2 ± 0.1 from a hydride's metal and 0.1 ± 0.2 from an O beside a vacancy. Beside a charged defect that was alone, with no free carriers, the shifts would be roughly 0.2 eV higher for each positive charge and lower for each negative one, which can be 100% of them, and that isn't added. The few drawn atoms leave the zero of the shifts with a hole unsure by about 0.04 eV, or 8% of a shift of 0.5 eV. In five defects' cells, a cutoff of 600 eV or four k-points moved r²SCAN's shifts by at most 0.01 eV, or 2% of their mean size. Between gases, such shifts were within about 5% of those of PySCF with all electrons, though each metal had only two or three gases. No larger cell was tried, and no second code has repeated a film.", "lab_check": "Against hydroxyls' measured O 1s shifts in eight crystalline hydroxides and oxyhydroxides, r²SCAN's were 14% (0.16 eV) off on average, mostly too small, which passes our bar of 25%. LAK's and HSE06's were 12% off. In amorphous InGaZnO₄, ZnGa₂O₄ and ZnAl₂O₄, seven separations of O 1s from a metal's line, less the same in that metal's own oxide, were 92% (0.23 eV) off in r²SCAN, which misses that bar, though the sources themselves scatter by 0.1 to 0.3 eV. The shifts of metal–metal bonds in GaSe and InSe had the right sign and were 33% too small, but are too few for a test. No shift at a vacancy or a hydride was checked.", "series": "XPS shifts: added H atoms in amorphous In–Zn oxide (In:Zn = 5:1)", "cell": {"name": "cell 2, site 81", "atoms_with_no_defect": "In60 Zn12 O102", "side_Å": 13.31, "film's_density_g/cm³": 6.63}, "charge": "+1", "hydrogen_is": "a hydroxyl", "atoms_within_4_Å_of_the_defect_or_described_below,_by_their_numbers_in_this_cell,_xyz_in_Å": "H 174: 0.00 0.00 0.00; O 141: -0.63 -0.53 -0.53; O 81: 1.08 1.14 1.25; O 120: 1.49 0.84 -1.63; In 47: -2.31 0.56 0.54; In 30: 2.50 0.16 0.07; O 97: -1.32 2.18 -0.61; In 2: -0.50 1.09 -2.34; O 132: -1.47 -0.02 2.32; In 24: -0.02 -2.80 -0.14; O 93: 2.12 -1.86 0.64; In 57: 0.38 0.69 3.16; O 125: -2.12 -2.71 0.05; In 17: 0.13 3.56 0.23; O 98: 0.70 -2.75 -2.21; In 42: 1.95 -1.07 -2.84; O 169: -0.22 -3.04 2.02; Zn 61: -2.86 -1.87 -1.47; O 74: 0.15 -0.48 -3.78; O 131: -3.77 -0.27 -0.77; In 4: 1.85 -2.23 2.68; In 10: -1.66 -1.92 3.07", "about_this_form": ["A wider search in r²SCAN has since found a lower form at this site and charge."], "atoms": [{"line": "O 1s of atom 141", "is": "a hydroxyl's O", "neighbours_(and_how_many_O_each_metal_has)": "In at 2.27 Å (5 O), In at 2.39 Å (6 O), In at 2.43 Å (6 O); H at 0.976 Å", "from_the_defect_Å": 0.98, "in_the_perfect_film": "Zn at 2.08 Å (4 O), In at 2.18 Å (5 O), In at 2.20 Å (6 O), In at 2.35 Å (6 O)", "moved_from_there_Å": 0.37, "initial-state_shift_in_r²SCAN_eV": 0.63, "of_which_the_change_from_the_perfect_film_eV": 1.12, "shift_with_the_hole_eV": {"r²SCAN": 1.28, "LAK": 1.44, "HSE06": 1.26}}, {"line": "Zn 2p of atom 61", "is": "the most changed metal within 4 Å", "neighbours": "O at 1.84, 1.88 and 1.97 Å; nearest metal In at 3.20 Å", "from_the_defect_Å": 3.71, "in_the_perfect_film": "O at 1.87, 1.95, 2.01 and 2.08 Å; nearest metal In at 2.97 Å", "moved_from_there_Å": 0.37, "initial-state_shift_in_r²SCAN_eV": 0.31, "of_which_the_change_from_the_perfect_film_eV": 0.64, "shift_with_the_hole_eV": {"r²SCAN": 0.33, "LAK": 0.34, "HSE06": 0.34}}], "other_atoms_within_4_Å": {"columns": "the atom (and its neighbours), its distance from the defect in Å, its initial-state shift in r²SCAN, and the change in that from the perfect film, in eV", "rows": ["O 81 (In3) 2.01 0.08 0.00", "O 120 (In3Zn) 2.37 0.21 0.06", "In 47 (5 O) 2.44 0.26 0.20", "In 30 (5 O) 2.51 0.06 0.04", "O 97 (In4) 2.62 0.06 -0.02", "In 2 (6 O) 2.63 -0.05 0.32", "O 132 (In3) 2.75 -0.03 0.03", "In 24 (6 O) 2.80 0.13 0.01", "O 93 (In4) 2.89 0.57 -0.06", "In 57 (5 O) 3.26 -0.16 -0.02", "O 125 (In2Zn) 3.44 -0.46 0.19", "In 17 (5 O) 3.57 0.10 -0.03", "O 98 (In3Zn) 3.59 0.13 0.09", "In 42 (6 O) 3.61 0.01 0.03", "O 169 (In4) 3.65 0.13 0.07", "O 74 (In3Zn) 3.81 -0.15 0.05", "O 131 (In3Zn) 3.85 0.53 0.26", "In 4 (5 O) 3.94 0.21 0.10", "In 10 (6 O, was 5 O) 3.98 0.21 -0.04"]}, "initial-state_shifts_in_r²SCAN_of_the_cell's_101_O_other_than_a_hydroxyl's": {"mean_change_from_the_perfect_film_of_the_10_within_4_Å_eV": 0.07, "greatest_eV": {"here": 0.67, "at_the_same_sites_in_the_perfect_film": 0.62}, "number_over_+0.8_eV": {"here": 0, "at_the_same_sites_in_the_perfect_film": 0}}, "rough_addition_to_the_shifts_beside_the_defect_if_it_were_alone,_with_no_background_or_free_carriers,_as_a_point_charge_in_the_film's_calculated_static_permittivity_eV": 0.16, "mean_seconds_for_one_hole_on_16_vCPUs,_with_the_last_two_starting_from_r²SCAN's_orbitals": {"the start in PBEsol": 247, "r²SCAN": 305, "LAK": 510, "HSE06": 2278}, "run_times": ["r²SCAN ground state, with core levels and field gradients, in VASP, 2 runs (174 to 175 atoms): 474 to 627 s each on 16 vCPUs (AMD EPYC, Intel Xeon).", "single points with a core hole in r²SCAN, then LAK, then HSE06, in VASP, 2 runs (175 atoms): 3,220 to 3,465 s each on 16 vCPUs (Intel Xeon).", "LAK ground state, with core levels and field gradients, in VASP (175 atoms): 873 s on 16 vCPUs (AMD EPYC).", "HSE06 ground state, with core levels and field gradients, in VASP (175 atoms): 2,804 s on 16 vCPUs (AMD EPYC)."]}